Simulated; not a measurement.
{"formula": "Mg2SeS", "space_group": "R-3m", "property": "point defect", "of": {"defect": "interstitial H"}, "method": {"name": "DD-RSH-CAM supercell at one k-point, with the atoms held where r²SCAN left them after a search in PBEsol, and corrected for its size", "program": "VASP 6.6.1, with our DFT code for the band gap and the permittivities, and pydefect 0.10.1 for the correction", "known_error": "Hydrogen's levels were 0.13 eV from measured ones on average in eight semiconductors."}, "notes": ["Charges from +1 to −1 were calculated, in a supercell of 48 atoms whose images lie 10.0 Å apart. There, at one mean-value k-point, away from Γ, VASP relaxed eleven defect structures with PBEsol, and then, with r²SCAN, the best at each charge that the defect held. A relaxation stops, often at its first step in the second functional, once it is predicted to gain under 4 meV more in the first or 8 meV in the second, and that gain is counted. One that runs out of steps may have up to 50 meV left. The size correction (after Kumagai and Oba) uses a static permittivity of 15.9 to 16.1 by axis.", "VASP then ran DD-RSH-CAM on four of the defect's structures and on the perfect cell, with the atoms held. Those are the states that were stable in r²SCAN or might become so, and the hybrid hasn't tested any other charge. The valence-band top is the perfect cell's highest level, moved by r²SCAN's step from its k-point to the true top, and the gap of 3.4 eV is DD-RSH-CAM's by our DFT code. DD-RSH-CAM's share of exact exchange falls from 100% at short range to 19% at long range, which is the inverse of the crystal's electronic permittivity, and is half way between at 0.4 Å.", "Only its likeliest places were calculated, so a lower one may have been missed. Only the nearest neighbours are listed, so longer bonds may be left out.", "The remaining notes are on the crystal's structure and ground state.", "The gap in r²SCAN is typically 20 to 30% too narrow, by our tests."], "values": {"host_band_gap_eV": 3.41, "stable_charges": [1, -1], "transition_levels": [{"charges": "+1/-1", "above_valence_band_eV": 2.44, "below_conduction_band_eV": 0.97}]}, "structure": {"cell": {"a": 3.775, "c": 18.497}, "sites": [["Mg", "6c", 0, 0, 0.2469], ["Se", "3a", 0, 0, 0], ["S", "3b", 0, 0, 0.5]], "relaxed_in": "r²SCAN", "starting_structure": "a calculated one from the Alexandria database"}, "ground_state": {"method": "r²SCAN", "program": "our DFT code", "energy_above_hull_meV_per_atom": 19, "magnetic_order": "none"}, "notes_on_the_results": {"notes": ["As the Fermi level rises through the gap, the defect's charge goes from +1 to −1. (+1/−1) lies 2.44 eV above the valence-band top and 0.97 eV below the conduction-band bottom. It takes more than one electron at once (negative U), and there the charge 0 lies 0.64 eV higher.", "Counting from the valence-band top, the study from r²SCAN's energies, in HSE06's gap of 2.9 eV, has (+1/−1) at 2.15 eV. That puts (+1/−1) 0.75 eV below HSE06's conduction-band bottom.", "At a charge of +1, it has 1 Se at 1.60 Å. At a charge of −1, it has 3 Mg at 1.83 to 2.06 Å."]}, "run_times": {"this_property": ["Our DFT code, r²SCAN DFPT permittivity and Born charges with their ground state (4 atoms, 108 k-points, further k-points of its own for the field's response): 17 s on 4 vCPUs (Intel Xeon).", "Our DFT code, RPA@r²SCAN dielectric matrix at one q-point with its ground state (4 atoms, 4 k-points, 683 empty bands, 150 eV screening cutoff): 7 s on 4 vCPUs (Intel Xeon).", "Our DFT code, DD-RSH-CAM single point (4 atoms, 108 k-points): 9 s on 16 vCPUs (Intel Xeon).", "Our DFT code, r²SCAN single point (4 atoms, 108 k-points): 4 s on 4 vCPUs (Intel Xeon).", "Our DFT code, HSE06 single point (4 atoms, 108 k-points): 10 s on 16 vCPUs (Intel Xeon).", "Our DFT code, r²SCAN single point with band energies (4 atoms, 256 k-points, bands at 4 k-points): 6 s on 4 vCPUs (Intel Xeon).", "Our DFT code, r²SCAN DFPT Γ-point phonons, permittivity and Born charges with their ground state (4 atoms, 108 k-points, further k-points of its own for the field's response): 18 s on 4 vCPUs (AMD EPYC).", "pydefect, finite-size charge corrections, 16 runs: 2 to 4 s each on 4 vCPUs (AMD EPYC), summing to 42 s.", "Its runs, timed or not, include those on the perfect crystal, and the semilocal search for the defect's structures."]}}